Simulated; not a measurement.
{"formula": "TiVCu", "space_group": "P4/nmm", "property": "Bader charges", "method": {"name": "r²SCAN, with Bader's analysis of the density", "program": "our DFT code", "known_error": "In our tests on over 100 crystals, our DFT code's and VASP's mean charges of an element differed by 0.01 e in the median, and by about 0.3 e at most, in perchlorates, where our DFT code's match a calculation with all the electrons."}, "notes": ["A Bader charge is not an oxidation state: in a salt it's usually smaller, and in an alloy it also counts how the atoms share the space.", "Our own script averages the atoms' charges, and gives any maximum of the density on a bond between two like atoms of a non-metal or metalloid to those atoms.", "Electrons between the atoms, as in an electride, count as an atom's unless the density has a maximum there.", "The remaining notes are on the crystal's structure and ground state.", "r²SCAN can give a metal moments that are too large, or that the real one lacks, and can choose the wrong order."], "caution": "The crystal's structure or ground state is in some doubt; see the notes after the results.", "values": {"mean_charges_e": {"Ti": 1.04, "V": -0.28, "Cu": -0.75}, "mean_basin_volumes_Å3": {"Ti": 11.4, "V": 15.4, "Cu": 15.2}}, "structure": {"origin_choice": 2, "cell": {"a": 3.108, "c": 8.7}, "sites": [["Ti", "2c", 0.25, 0.25, 0.2382], ["V", "2c", 0.25, 0.25, 0.5802], ["Cu", "2c", 0.25, 0.25, 0.9269]], "relaxed_in": "r²SCAN", "starting_structure": "a calculated one from the Alexandria database"}, "ground_state": {"method": "r²SCAN", "program": "our DFT code", "energy_above_hull_meV_per_atom": 0, "magnetic_order": "antiferromagnetic"}, "notes_on_the_results": {"notes": ["The remaining notes are on the crystal's structure and ground state.", "In its magnetic order, a distortion strains the crystal by up to 0.7%, which is averaged out in the structure that is given."]}, "run_times": {"this_property": ["Our DFT code, r²SCAN single point with Bader charges (12 atoms, 512 k-points, spin-polarised): 41 s on 16 vCPUs (AMD EPYC)."]}}